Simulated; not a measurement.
{"formula": "Nd2MgCu2", "space_group": "P4/mbm", "property": "phonon spectrum", "method": {"name": "harmonic phonons by finite displacements in r²SCAN", "program": "Our DFT code for the forces and phonopy 4.13 for the interpolation, with our own scripts for the force constants and sums", "known_error": "In our tests on crystals that r²SCAN makes metals without moments, the entropy at 298 K was typically 2% from the measured one and at worst 13% too low (13 crystals), the highest optical frequency at Γ, without any longitudinal shift, typically 4% and at worst 14% (14), and the zone's boundary wasn't tested."}, "notes": ["The force constants are from frozen waves at 7 distinct wavevectors, on a superlattice that is at least 15 Å across.", "The electrons are smeared by 0.15 eV, which weakens any anomaly that comes from the Fermi surface.", "The sums over the modes are given whether or not the crystal survives to each temperature, and leave out anharmonicity, thermal expansion and the electrons' part.", "The sums also lack the part of the 4f electrons that are held in the core.", "The k-points can move a metal's low modes far: in our tests a denser mesh raised one by half in one metal, and made a large imaginary one real in another.", "An instability that the Fermi surface causes between the calculated wavevectors could be missed, as could a weak one to a uniform strain.", "The Debye temperature is that of a Debye spectrum with the same mean frequency, and can lie far from the usual one, which rests on the sound waves.", "The dispersion's lines are in the reciprocal axes of the conventional cell, and run from Γ up to the wave that doubles the primitive cell. A point with * is interpolated, which is least sure for the lowest branches, and can make a real mode imaginary.", "Our tests of these vibrations against measurement had no crystal with a partly filled 4f shell in the core.", "The remaining notes are on the crystal's structure and ground state.", "Nd is calculated as trivalent, with its 4f electrons held in the core, so their moment and levels are left out. Its PAW file is pslibrary's, regenerated with an added f projector that was set by agreement with VASP."], "structure": {"cell": {"a": 7.859, "c": 3.767}, "sites": [["Nd", "4g", 0.1711, 0.6711, 0], ["Mg", "2b", 0, 0, 0.5], ["Cu", "4h", 0.3801, 0.8801, 0.5]], "relaxed_in": "r²SCAN", "starting_structure": "a measured one from the Crystallography Open Database"}, "values": {"has_imaginary_modes": false, "highest_frequency_cm-1": 198, "optical_frequencies_at_gamma_cm-1": [58, 60, 65, 65, 68, 68, 79, 79, 109, 111, 112, 121, 121, 125, 131, 131, 133, 133, 141, 141, 144, 181, 188, 189, 189, 195, 195], "frequencies_at_zone_boundary_cm-1": {"M": [30, 30, 39, 39, 59, 59, 62, 62, 84, 84, 92, 92, 109, 109, 122, 122, 127, 127, 133, 133, 135, 135, 141, 141, 182, 182, 185, 185, 196, 196], "X": [36, 36, 43, 43, 50, 50, 66, 66, 78, 78, 92, 92, 109, 109, 124, 124, 128, 128, 128, 128, 138, 138, 145, 145, 185, 185, 189, 189, 192, 192], "A": [37, 37, 63, 63, 75, 75, 77, 77, 88, 88, 90, 90, 107, 107, 108, 108, 122, 122, 130, 130, 137, 137, 147, 147, 156, 156, 189, 189, 193, 193], "Z": [48, 57, 65, 70, 70, 75, 75, 78, 78, 90, 96, 97, 105, 105, 111, 114, 115, 128, 128, 134, 134, 140, 141, 150, 151, 158, 187, 187, 198, 198], "R": [53, 53, 61, 61, 75, 75, 76, 76, 86, 86, 93, 93, 107, 107, 118, 118, 122, 122, 124, 124, 137, 137, 149, 149, 155, 155, 192, 192, 194, 194]}, "dispersion_cm-1": {"(ζ, 0, 0)": {"ζ = 0": [0, 0, 0, 58, 60, 65, 65, 68, 68, 79, 79, 109, 111, 112, 121, 121, 125, 131, 131, 133, 133, 141, 141, 144, 181, 188, 189, 189, 195, 195], "ζ = 1/4*": [19, 21, 37, 49, 52, 60, 60, 72, 77, 79, 80, 105, 109, 111, 122, 123, 126, 129, 130, 131, 134, 140, 143, 145, 183, 187, 189, 189, 193, 194], "ζ = 1/2": [36, 36, 43, 43, 50, 50, 66, 66, 78, 78, 92, 92, 109, 109, 124, 124, 128, 128, 128, 128, 138, 138, 145, 145, 185, 185, 189, 189, 192, 192]}, "(ζ, ζ, 0)": {"ζ = 0": [0, 0, 0, 58, 60, 65, 65, 68, 68, 79, 79, 109, 111, 112, 121, 121, 125, 131, 131, 133, 133, 141, 141, 144, 181, 188, 189, 189, 195, 195], "ζ = 1/4*": [17, 30, 44, 45, 54, 56, 61, 71, 77, 78, 84, 102, 109, 110, 121, 124, 128, 128, 129, 133, 134, 140, 142, 145, 183, 186, 187, 188, 192, 195], "ζ = 1/2": [30, 30, 39, 39, 59, 59, 62, 62, 84, 84, 92, 92, 109, 109, 122, 122, 127, 127, 133, 133, 135, 135, 141, 141, 182, 182, 185, 185, 196, 196]}, "(0, 0, ζ)": {"ζ = 0": [0, 0, 0, 58, 60, 65, 65, 68, 68, 79, 79, 109, 111, 112, 121, 121, 125, 131, 131, 133, 133, 141, 141, 144, 181, 188, 189, 189, 195, 195], "ζ = 1/4*": [45, 45, 62, 63, 66, 66, 71, 75, 77, 84, 84, 91, 101, 109, 115, 115, 127, 127, 131, 131, 135, 137, 142, 146, 169, 170, 188, 188, 197, 197], "ζ = 1/2": [48, 57, 65, 70, 70, 75, 75, 78, 78, 90, 96, 97, 105, 105, 111, 114, 115, 128, 128, 134, 134, 140, 141, 150, 151, 158, 187, 187, 198, 198]}}, "density_of_states": {"bin_width_cm-1": 10, "percent_of_modes": [0, 0, 1, 2, 4, 6, 6, 8, 6, 5, 7, 5, 11, 10, 7, 2, 2, 2, 6, 9]}, "mean_frequency_cm-1": 115, "mean_frequency_by_element_cm-1": {"Nd": 85, "Mg": 177, "Cu": 114}, "debye_temperature_of_the_mean_frequency_K": 220, "widest_gap_cm-1": 0, "zero_point_energy_meV_per_atom": 21.3, "vibrational_free_energy_meV_per_atom": {"50 K": 20, "100 K": 14, "200 K": -13, "298 K": -52, "600 K": -214, "1000 K": -490}, "vibrational_entropy_J_per_K_mol_atoms": {"50 K": 6.7, "100 K": 17.8, "200 K": 32.9, "298 K": 42.4, "600 K": 59.6, "1000 K": 72.3}, "isochoric_heat_capacity_J_per_K_mol_atoms": {"50 K": 11.7, "100 K": 19.7, "200 K": 23.4, "298 K": 24.2, "600 K": 24.8, "1000 K": 24.9}, "isochoric_specific_heat_at_298_K_J_per_g_K": 0.275, "mean_on_site_force_constant_N_per_m": {"Nd": 71, "Mg": 46, "Cu": 52}, "rms_displacement_along_one_axis_at_298_K_Å": {"Nd": 0.113, "Mg": 0.128, "Cu": 0.121}, "rms_displacement_along_one_axis_at_0_K_Å": {"Nd": 0.041, "Mg": 0.066, "Cu": 0.051}, "rms_displacement_by_axis_at_298_K_Å": {"Nd": {"c": 0.103, "perpendicular to c": 0.117}, "Mg": {"c": 0.139, "perpendicular to c": 0.122}, "Cu": {"c": 0.121, "perpendicular to c": 0.12}}}, "ground_state": {"method": "r²SCAN", "program": "our DFT code", "energy_above_hull_meV_per_atom": 0, "magnetic_order_without_4f_moments": "none"}, "notes_on_the_results": {"notes": ["The zone's boundary is listed only where a wave doubles the cell. The softest mode there has 82% of its kinetic energy on Nd and 11% on Mg, and moves the atoms mostly perpendicular to c. Mg moves furthest.", "The spectrum has no gap wider than 6 cm⁻¹."]}, "run_times": {"this_property": ["Our DFT code, r²SCAN single point (10 atoms, 512 k-points): 43 s on 4 vCPUs (Intel Xeon).", "Our DFT code, r²SCAN single point, 33 runs: from 36 s (10 atoms, 512 k-points) to 7.5 min (40 atoms, 128 k-points) on 16 vCPUs, summing to 2.1 h.", "phonopy, phonon spectrum and thermal properties from given force constants (10 atoms): 2 s on 4 vCPUs (AMD EPYC).", "phonopy, phonon density of states from given force constants (10 atoms): 2 s on 4 vCPUs (AMD EPYC).", "phonopy, phonon dispersion from given force constants (10 atoms): 2 s on 4 vCPUs (AMD EPYC).", "Together these used 34 vCPU-hours."]}}